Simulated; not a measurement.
{"formula": "C15H10CsNO4", "space_group": "P2_1", "property": "spin–orbit splittings at the band edges", "method": {"name": "r²SCAN with spin–orbit coupling", "program": "dft", "known_error": "In our tests on 11 semiconductors with no atom heavier than tellurium, r²SCAN's split-off energies were typically 5% under the measured ones (in Carrier and Wei, arXiv:cond-mat/0403409), while its gaps are usually too narrow, and its spin splittings have had only one test against measurement (Sakano et al., arXiv:1205.3005)."}, "notes": ["The bands, and so the gap, were made self-consistent with spin–orbit coupling, with no atom moved.", "Coordinates of k are in the reciprocal axes of the conventional cell.", "The remaining notes are on the crystal's structure and ground state.", "The gap in r²SCAN+rVV10 is typically 20 to 30% too narrow, by our tests."], "caution": "The crystal's structure or ground state is in some doubt; see the notes after the results.", "values": {"r²SCAN_gap_without_the_coupling_eV": 2.23, "r²SCAN_gap_with_the_coupling_eV": 2.23, "valence_top_at": "zone-boundary point k = (0.5, 0, 0)", "conduction_bottom_at": "zone-boundary point k = (0.5, 0, −0.5)", "valence_spin_splitting_meV": 0, "valence_spin_splitting_coefficient_α_eV_Å": "under 0.05", "conduction_spin_splitting_meV": 0, "conduction_spin_splitting_coefficient_α_eV_Å": "under 0.05"}, "structure": {"cell": {"a": 8.489, "b": 6.575, "c": 11.203, "beta": 93.14}, "sites": [["Cs", "2a", 0.137, -0.0385, 0.0851], ["C", "2a", -0.0162, 0.6006, 0.388], ["C", "2a", 0.0172, 0.6098, 0.5119], ["C", "2a", 0.1022, 0.5626, 0.3117], ["C", "2a", 0.1692, 0.5778, 0.559], ["C", "2a", 0.203, 0.5812, 0.6887], ["C", "2a", 0.2476, 0.3832, 0.9175], ["C", "2a", 0.2599, 0.5394, 0.3565], ["C", "2a", 0.2928, 0.5434, 0.4823], ["C", "2a", 0.3853, 0.4933, 0.8589], ["C", "2a", 0.4377, 0.6891, 0.9199], ["C", "2a", 0.4285, 0.0099, 0.548], ["C", "2a", 0.4598, 0.0115, 0.6722], ["C", "2a", 0.3867, 0.5214, 0.2809], ["C", "2a", 0.4497, 0.5221, 0.5286], ["C", "2a", 0.4836, 0.512, 0.6581], ["O", "2a", 0.106, 0.6315, 0.7602], ["O", "2a", 0.2056, 0.4522, 0.0157], ["O", "2a", 0.1945, 0.2264, 0.8657], ["O", "2a", 0.3826, 0.9941, 0.2962], ["N", "2a", 0.3539, 0.5206, 0.7297], ["H", "2a", 0.0751, 0.14, 0.4272], ["H", "2a", 0.1348, 0.1252, 0.6498], ["H", "2a", 0.0747, 0.5507, 0.2163], ["H", "2a", 0.3486, 0.8073, 0.9051], ["H", "2a", 0.309, -0.0033, 0.5098], ["H", "2a", 0.3631, 0.0076, 0.7316], ["H", "2a", 0.4557, 0.6605, 0.0154], ["H", "2a", 0.3592, 0.5193, 0.1851], ["H", "2a", 0.4833, 0.3855, 0.8648], ["H", "2a", 0.5479, 0.7434, 0.8859]], "relaxed_in": "r²SCAN+rVV10", "starting_structure": "a measured one from the Crystallography Open Database"}, "ground_state": {"method": "r²SCAN+rVV10", "program": "dft", "energy_above_hull_meV_per_atom": 161, "magnetic_order": "none"}, "notes_on_the_results": {"notes": ["Without the coupling, neither edge is a threefold level that lies clear of the other bands, so no split-off energy is given.", "Spins at the valence edge: the band's two branches lie within 1 meV of each other. Near the zone-boundary point k = (0.5, 0, 0) they have no splitting that is linear in k, or one with a coefficient under 0.05 eV Å. The fit gives about 0.006, which is too small to be resolved here.", "Spins at the conduction edge: the band's two branches lie within 1 meV of each other. Near the zone-boundary point k = (0.5, 0, −0.5) they have no splitting that is linear in k, or one with a coefficient under 0.05 eV Å.", "The remaining notes are on the crystal's structure and ground state.", "The crystal's relaxation moved far from the starting structure.", "Its volume ends 6% smaller and its cell's a ends 6% shorter than in the measured structure from which it began. The calculation leaves out thermal and zero-point expansion."]}, "run_times": {"this_property": ["r²SCAN single point, 2 runs (62 atoms): 13 s (18 k-points) and 36 s (72 k-points) on 16 vCPUs (AMD EPYC).", "r²SCAN single point with band energies, 2 runs (62 atoms, 18 k-points): 41 s (bands at 44 k-points) and 48 s (bands at 68 k-points) on 16 vCPUs (AMD EPYC).", "r²SCAN+SOC single point with band energies (62 atoms, 18 k-points, with a search for the band edges over many further k-points): 3.0 min on 16 vCPUs (AMD EPYC).", "Together these used 86 vCPU-minutes."]}}